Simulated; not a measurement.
{"formula": "KAgTcCl6", "space_group": "P-31c", "property": "altermagnetism and spin splitting", "method": {"name": "r²SCAN+rVV10", "program": "dft", "known_error": "Its classing of a given order agreed with a second analysis for all 137 antiferromagnets in our tests, so it is as sure as the calculated order and structure."}, "notes": ["These values belong to the calculated collinear order, which may well not be the real one, and another order would have others.", "The remaining notes are on the crystal's structure and ground state.", "Without a U, the gap in r²SCAN+rVV10 of a compound with moments on an open d shell can be several times too narrow.", "r²SCAN+rVV10 can choose the wrong magnetic order, or give one to a crystal that really has none."], "values": {"is_altermagnet": false, "largest_spin_moment_within_a_sphere_μB": 2.04}, "structure": {"cell": {"a": 6.772, "c": 12.437}, "sites": [["K", "2b", 0, 0, 0], ["Ag", "2c", "1/3", "2/3", 0.25], ["Tc", "2d", "2/3", "1/3", 0.25], ["Cl", "12i", 0.041, 0.3911, 0.6397]], "relaxed_in": "r²SCAN+rVV10", "starting_structure": "a calculated one from the Alexandria database"}, "ground_state": {"method": "r²SCAN+rVV10", "program": "dft", "energy_above_hull_meV_per_atom": 50, "magnetic_order": "antiferromagnetic"}, "notes_on_the_results": {"notes": ["In the calculated order, spins are opposed in 2/3 of the Tc–Tc pairs at 6.77 Å and in 2/3 at 7.35 Å. The real crystal's pattern can be another.", "It isn't an altermagnet, since a translation takes one spin's atoms to the other's, which makes the two spins' bands the same at every k-point. None of the orders that were searched is one."]}}